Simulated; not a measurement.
{"formula": "NiCu8Au2", "space_group": "C2/m", "property": "Mössbauer parameters", "of": {"nucleus": "197Au"}, "method": {"name": "r²SCAN", "program": "dft", "known_error": "Those of linear gold(I) were 11 to 38% too small, and those of square-planar gold(III) up to 1.9 mm/s off, most of all where the measured one is near zero."}, "notes": ["Spin–orbit coupling is left out, which can move the gradients at and beside Au. In our tests it moved some heavy elements' by next to nothing, and Bi's in Bi₂Se₃ by over half."], "structure": {"cell": {"a": 13.313, "b": 3.689, "c": 5.851, "beta": 106.28}, "sites": [["Ni", "2a", 0, 0, 0], ["Cu", "4i", 0.0834, 0, 0.4435], ["Cu", "4i", 0.1703, 0, 0.9055], ["Cu", "4i", 0.3712, 0, 0.8335], ["Cu", "4i", 0.4609, 0, 0.2703], ["Au", "4i", 0.276, 0, 0.3486]], "relaxed_in": "r²SCAN", "starting_structure": "a calculated one from the Alexandria database"}, "values": {"sites": {"Au": {"isomer_shift_mm_per_s": null, "quadrupole_splitting_mm_per_s": -0.21, "Vzz_1e21_V_per_m2": -1.96, "asymmetry": 0.31, "Vzz_axis": "at 63° to its shortest bond (to Cu)"}}}, "ground_state": {"method": "r²SCAN", "program": "dft", "energy_above_hull_meV_per_atom": 38, "magnetic_order": "none"}, "notes_on_the_results": {"notes": ["The parameters are for atoms at rest. Velocities are for the γ ray of 77.3 keV. The splitting has the sign of eQVzz, for the ground level's tabulated quadrupole moment Q of +547 mb (Stone, IAEA, INDC(NDS)-0833, 2021).", "At Au the isomer shift comes out as +2.41 mm/s.", "At Au, a coarser mesh of k-points changes the quadrupole splitting by 0.02 mm/s.", "By Löwdin's projections in the DFT code, Au's d orbitals hold 9.75 electrons, and dxy + dx²−y² − (dxz + dyz)/2 − dz² is 0.00, with z along the axis of Vzz. These counts move charge from anions to cations, so they compare only between sites with like neighbours, and to about 0.03 electron. A positive imbalance makes Vzz more positive, but uneven p orbitals, which aren't counted, often outweigh it.", "The isomer shift is against a source in Pt, from the density at the nucleus by a straight line that is fitted to the measured shifts of 12 sites. It misses those by nearly a fifth of their range, so the shift isn't given as a value."]}, "run_times": {"this_property": ["r²SCAN single point with electric field gradients (11 atoms, 1,440 k-points): 30 s on 16 vCPUs (Intel Xeon).", "r²SCAN single point with electric field gradients on a coarser k-mesh as a check (11 atoms, 756 k-points): 67 s on 4 vCPUs (Intel Xeon).", "r²SCAN single point (11 atoms, 756 k-points): 35 s on 16 vCPUs (AMD EPYC).", "Together these used 22 vCPU-minutes."]}}